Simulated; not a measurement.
{"formula": "MgInCr4Se8", "space_group": "F-43m", "property": "surface energy and work function", "of": {"face": "(1 0 0)", "terminations": ["In, with 2 Se at 1.23 Å beneath it as cut", "2 Se, with 2 Cr at 0.10 Å beneath it as cut"]}, "method": {"name": "r²SCAN on a slab", "program": "dft", "known_error": "In our r²SCAN tests on four faces of Fe and Ni, work functions were 0.25 to 1.0 eV too low, and Fe's mean surface energy matched measurement; other magnets' are untested."}, "notes": ["The slab was started in the crystal's magnetic order, and no other was tried at the face.", "The surface stress is rough: in our test on one face of a metal, it went from 0.8 to 1.9 N/m with the mesh and the thickness.", "The moments are sizes, for each element's outermost atoms, however deep those lie. Each is within a sphere whose radius is about 0.4 of its atom's shortest bond, so a change in that bond at the face changes the value by that alone.", "The cut breaks 6.8 Cr–Se (2.55 Å) and 3.4 In–Se (2.62 Å) bonds per nm², for the two new faces together.", "The slab's two sides differ, so its energy and stress are their means, and any pair of numbers is in the order of the terminations.", "The slab is bare and stoichiometric. A learned potential (PET-OMat) chose its cut and starting positions, from which r²SCAN relaxed it, with its middle held. A reconstruction may have been missed, and no other thickness was tried.", "The remaining notes are on the crystal's structure and ground state.", "Without a U, r²SCAN can turn an insulating sulfide or selenide with moments into a metal, as r²SCAN did GaV₄S₈ in our tests, though most such metals had no gap in HSE06 either.", "r²SCAN can give a metal moments that are too large, or that the real one lacks, and can choose the wrong order."], "values": {"mean_surface_energy_J_per_m2": 0.58, "work_function_eV": [4.37, 5.61], "mean_tensile_surface_stress_averaged_over_directions_N_per_m": 1.5, "outer_atoms_move_out_from_slab_middle_A": [{"In": 0.42}, {"Se": 0.04}], "moment_within_spheres_of_topmost_atoms_μB": [{"Cr": 2.97}, {"Cr": 2.9}], "their_moment_within_spheres_in_the_crystal_μB": [{"Cr": 3.1}, {"Cr": 3.1}]}, "structure": {"cell": {"a": 10.819}, "sites": [["Mg", "4a", 0, 0, 0], ["In", "4c", 0.25, 0.25, 0.25], ["Cr", "16e", 0.6277, 0.6277, 0.6277], ["Se", "16e", 0.3897, 0.3897, 0.3897], ["Se", "16e", 0.8633, 0.8633, 0.8633]], "relaxed_in": "r²SCAN", "starting_structure": "a guess, made by putting other elements into another crystal's structure, and relaxing or resizing it with learned potentials", "slab": {"atoms": 28, "thickness_A": 10.8, "surface_cell": {"a": 7.65, "b": 7.65, "gamma": 90.0}}}, "ground_state": {"method": "r²SCAN", "program": "dft", "energy_above_hull_meV_per_atom": 12, "magnetic_order": "ferromagnetic"}, "notes_on_the_results": {"notes": ["Another cut of this face gives 0.55 J/m², as the mean of its two sides.", "The remaining notes are on the crystal's structure and ground state.", "The ground state's Fermi level lies about 0.8 eV above a gap of about 0.6 eV, with 1 electron between them for every 14 atoms."]}, "run_times": {"this_property": ["The learned potential PET-OMat, first guess at the structure, which DFT may not use (14 atoms): 7 s on 4 vCPUs (AMD EPYC).", "The learned potential PET-OMat, screening and relaxations of candidate slabs, 3 runs (at most 96 atoms): from 88 s (1 face) to 4.0 min (7 faces) on 16 vCPUs, summing to 7.6 min.", "r²SCAN relaxation in a fixed cell, 6 runs (spin-polarised, cell with vacuum): from 67 s (28 atoms, 25 k-points, 5 steps) to 7.9 min (84 atoms, 12 k-points, 7 steps) on 16 vCPUs, summing to 18 min.", "r²SCAN single point, 11 runs (spin-polarised): from 48 s (28 atoms, 64 k-points, cell with vacuum) to 4.8 min (28 atoms, 384 k-points) on 16 vCPUs (AMD EPYC), summing to 31 min.", "r²SCAN single point with band energies (56 atoms, 32 k-points, bands at 14 k-points, spin-polarised, cell with vacuum): 4.4 min on 16 vCPUs (AMD EPYC).", "Together these used 16 vCPU-hours.", "These runs were for 6 cuts of its faces together."]}}